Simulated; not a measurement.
{"formula": "Cu3Co3Te2O12", "space_group": "I2_13", "property": "relaxed structure and formation energy", "method": {"name": "r²SCAN+U (U = 2.3 eV on Co)", "program": "dft", "known_error": "On oxides and halides with a U in our tests, it missed measured formation enthalpies by 0.03 eV per atom and volumes by 1% on average. Its competing phases and elements may have used any of our builds. Put on one zero, their energies agreed within 0.13 meV per atom in nine of ten, but about one magnetic run in fifty ended in another state."}, "notes": ["A learned potential took the relaxation's first steps, and DFT finished it. No distortion of lower symmetry was looked for, except any that an order of spins or orbitals brings, so the crystal may be unstable against one.", "The values with spin–orbit coupling rest on a further run, with no atom moved and the spins started along c. All the others leave it out.", "The hull is built from a list of measured and predicted phases of these elements, in the same method. Most of those were relaxed by a learned potential and then loosely by DFT, which in a few left the potential's cell as it was.", "The energies of the metals with a U, and of O₂, F₂ and Cl₂, each have a shift that is fitted to measured formation enthalpies.", "A label such as O1 counts that element's sites, in the structure's order.", "The formation energy is relative to fcc Cu, Co's fitted energy, trigonal Te and O₂'s fitted energy.", "r²SCAN binds monovalent Cu in oxides too weakly against divalent Cu and the metal, by about 0.1 eV for each Cu atom in our test against measurement. So it makes Cu₂O unstable against CuO and Cu, though the real one is stable.", "r²SCAN+U can choose the wrong magnetic order, or give one to a crystal that really has none."], "caution": "Some of these results are doubtful; see the notes after them.", "structure": {"cell": {"a": 9.592}, "sites": [["Cu", "12b", 0.4702, 0, 0.25], ["Co", "12b", 0.965, 0, 0.25], ["Te", "8a", 0.2543, 0.2543, 0.2543], ["O", "24c", 0.1069, 0.3759, 0.8264], ["O", "24c", 0.1134, 0.1295, 0.3329]], "relaxed_in": "r²SCAN+U (U = 2.3 eV on Co)", "before_relaxation": {"source": "a calculated one from the Materials Project", "space_group": "I2_13", "cell": {"a": 9.707}, "sites": [["Cu", "12b", 0.4706, 0, 0.25], ["Co", "12b", 0.9633, 0, 0.25], ["Te", "8a", 0.2532, 0.2532, 0.2532], ["O", "24c", 0.106, 0.3749, 0.8277], ["O", "24c", 0.1113, 0.1282, 0.3331]]}}, "values": {"formation_energy_eV_per_atom": -1.126, "energy_above_hull_meV_per_atom": 18, "band_gap_eV": 1.05, "gap_is_direct": false, "least_direct_gap_eV": 1.13, "density_g_per_cm3": 6.13, "volume_Å3_per_atom": 11.03, "magnetic_order": "ferrimagnetic", "kind_of_order_is_decided_in_this_method": false, "net_moment_μB_per_formula_unit": 6.0, "formation_energy_with_spin_orbit_eV_per_atom": -1.119, "band_gap_with_spin_orbit_eV": 1.03, "dimensions_of_bonding": 3, "is_polar": false, "nearest_neighbours_Å": {"Cu–O": 1.92, "Te–O": 1.93, "Co–O": 2.05}, "neighbours": {"Cu": "6 O (2 at 1.92, 2 at 2.06 and 2 at 2.34 Å)", "Co": "6 O (2 at 2.05, 2 at 2.07 and 2 at 2.26 Å)", "Te": "6 O (3 at 1.93 and 3 at 1.96 Å) [TeO₆ octahedron, angles 85 to 96°]", "O1": "2 Cu at 1.92 and 2.34 Å, 1 Te at 1.93 Å and 1 Co at 2.07 Å", "O2": "1 Te at 1.96 Å, 2 Co at 2.05 and 2.26 Å and 1 Cu at 2.06 Å"}, "shortest_distances_of_other_pairs_Å": {"Cu–Co": 3.18, "Cu–Cu": 3.61, "Co–Co": 3.65}, "lowest_mixture_of_other_formulas": [{"formula": "CoTeO4", "space_group": "P2_1/c", "share_of_atoms": 0.45, "formation_energy_eV_per_atom": -1.258, "structure_is_from": "the Materials Project"}, {"formula": "CuO", "space_group": "C2/c", "share_of_atoms": 0.3, "formation_energy_eV_per_atom": -0.845, "structure_is_from": "the Materials Project"}, {"formula": "Co3TeO6", "space_group": "C2/c", "share_of_atoms": 0.25, "formation_energy_eV_per_atom": -1.3, "structure_is_from": "the Materials Project"}], "energy_above_that_mixture_meV_per_atom": 18}, "notes_on_the_results": {"notes": ["Through its 6 O, Cu shares edges with 4 Co and 2 Te, and corners with 4 Cu (Cu–O–Cu 116°) and 2 Te. Through its 6 O, Co shares edges with 4 Cu and 2 Te, and corners with 4 Co (Co–O–Co 116°) and 2 Te. Through its 6 O, Te shares edges with 3 Cu and 3 Co, and corners with 3 Cu and 3 Co.", "No other structure of this formula was found to lie lower.", "The magnetic order is undecided, since the lowest states are too close to rank with confidence.", "Occupations of the d shells' natural orbitals, out of 1 for each spin, with U = 2.3 eV on Co: Co, majority 1.00 × 3, 0.99 × 2 and minority 1.00, 0.99, 0.14, 0.09, 0.04.", "The electrons with a U may settle in several states, and this is the lowest that a search found in this cell.", "The band gap is indirect, from H to a point near k = (0.2, 0.2, 0.13). Both edges of the gap belong to the majority spin. The least direct gap within one spin lies at N. Here k is in the reciprocal axes of the conventional cell.", "The crystal has moments on Cu, which has no U, and in our tests on such compounds the gap in r²SCAN+U was typically a third of HSE06's."]}, "run_times": {"relaxation_and_ground_state": ["The learned potential PET-OMat, first guess at the structure, which DFT may not use (40 atoms): 10 s on 4 vCPUs (AMD EPYC).", "r²SCAN+U single point, 31 runs: from 13 s (40 atoms, 3×3×3 k-mesh, light settings) to 8.9 min (80 atoms, 16 k-points, spin-polarised, light settings) on 4 vCPUs, summing to 63 min.", "r²SCAN+U single point, 2 runs (spin-polarised): 50 s (40 atoms, 128 k-points) and 2.0 min (80 atoms, 16 k-points, light settings) on 16 vCPUs (AMD EPYC).", "r²SCAN+U single point, 2 runs (80 atoms, spin-polarised): 6 s (16 k-points, light settings) and 20 s (64 k-points) on one H100 GPU.", "r²SCAN+U search for the lowest filling of the orbitals (40 atoms, 2×2×2 k-mesh, spin-polarised, light settings): 58 s on one H100 GPU.", "r²SCAN+U search for the lowest filling of the orbitals (40 atoms, 2×2×2 k-mesh, spin-polarised, light settings): 22 s on 4 vCPUs (AMD EPYC 9R45).", "r²SCAN+U relaxation, 2 runs (40 atoms, spin-polarised): 78 s (3×3×3 k-mesh, 5 steps) and 3.3 min (4×4×4 k-mesh, 6 steps) on 4 vCPUs (Intel Xeon).", "r²SCAN+U relaxation (80 atoms, 16 k-points, spin-polarised, 5 steps): 3.3 min on 16 vCPUs (AMD EPYC).", "r²SCAN+U single point with band energies, 2 runs (40 atoms, spin-polarised): 1.8 min (128 k-points, bands at 27 k-points) and 2.2 min (3×3×3 k-mesh, bands at 15 k-points) on 4 vCPUs.", "r²SCAN+U single point with band energies (40 atoms, 128 k-points, bands at 48 k-points, spin-polarised): 6 s on one H100 GPU.", "r²SCAN+U single point with band energies (40 atoms, 128 k-points, bands at 19 k-points, spin-polarised): 44 s on 16 vCPUs (AMD EPYC).", "r²SCAN+U+SOC single point with band energies (40 atoms, 3×3×3 k-mesh, bands at 15 k-points): 12 min on 16 vCPUs (AMD EPYC).", "Together these used 9.9 vCPU-hours and 90 s of an H100."]}}